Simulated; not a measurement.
{"title": "On GaF₃(01-12) at its fivefold site, one Ga atom takes 2 OiPr in exchange for the surface's halide", "sort": "ligand exchange", "process": "A model of a step in thermal atomic layer etching. Materials and reagents are varied systematically, so this pair needn't be a known or workable etch.", "surface": "GaF₃(01-12) at its fivefold site. The reacting atom is one of the top Ga atoms, chosen for its low coordination. It starts with 5 F as neighbours, of which no F is terminal.", "notation": "Each energy is that of its equation's right side less the left, so it's negative where energy is released. What isn't in square brackets is a gas. OiPr is isopropoxide.", "series": [{"series": "On fluorides and fluorinated surfaces, a metal atom takes 2 OiPr in exchange for the surface's halide", "what_changes": "the surface", "here": "GaF₃(01-12) at its fivefold site"}, {"series": "On GaF₃(01-12) at its fivefold site, one Ga atom takes 2 of an anionic ligand in exchange for the surface's halide", "what_changes": "the ligand", "here": "OiPr"}, {"series": "On GaF₃(01-12) at its fivefold site, one Ga atom takes one OiPr after another", "what_changes": "their number", "here": 2}], "method": {"slab": "The slab was cut from the crystal, at r²SCAN+rVV10's lattice, as a stoichiometric and nonpolar one whose ending the learned potential PET-MAD chose. Both its sides were relaxed in r²SCAN+rVV10 before its lowest atoms were held. For this record DFT relaxed all but the 56 held atoms of the slab's 192 (Ga₄₈F₁₄₄), in a periodic cell of 14.21 by 14.21 Å at 86° (2.01 nm²) that is 30 Å high.", "dft": "Plane-wave PAW DFT in our DFT code, with a cutoff of 570 eV (around which the plane waves fade out), the Γ point alone, Gaussian smearing of 0.02 eV and a dipole correction. Each gas is one molecule in a box, at the same cutoff. Structures were converged on r²SCAN+rVV10's own forces, to 0.03 eV/Å unless a doubt says otherwise, by our optimiser, in which a learned potential only chooses the next point. Each energy is then a single point with a search for lower electronic states, magnetic ones included. The values in HSE06-D3(BJ), rev-vdW-DF2, RPBE and ωB97M-V are such single points on r²SCAN+rVV10's structures, and not those methods' own minima or saddles. RPBE has no dispersion term, so can put a state that dispersion binds, as it does a large adsorbed molecule, far too high.", "search": "Each changed surface was searched with the potential PET-MAD-S 1.6, learned from r²SCAN without spin, with D3(BJ) added, in 144 to 480 relaxations from random starts, short hot dynamics, ligands placed anew and hops of anions. Only forms in which every ligand is whole and bonded to the reacting atom, and no other metal atom has moved by over 1.6 Å, were counted. Those counts include a deeper search, from new starts and with more moves of anions, for the surface with 2 OiPr on its Ga atom and 2 F fewer and the surface without its Ga atom and 3 F. The vacancy was also searched without the limit on moves. More starts were then made from these states' forms and their relatives' (with other ligands, or more or fewer, on this slab or a like one), and most were first relaxed and ranked with a second learned potential. Such a start led DFT to the given form of [the surface with 1 OiPr on its Ga atom and 1 F fewer], [the surface with 2 OiPr on its Ga atom and 2 F fewer] and [the surface without its Ga atom and 3 F, with its other metal atoms free to change sites]. This record's counts and times leave out that ranking, and the starts that weren't kept. Molecules' shapes and spins were searched with the learned potential OrbMol-v2. DFT relaxed the lowest one or few of each, and its own lowest is given. A lower form may exist.", "crystal": "The bulk crystal is GaF₃ in the space group R-3c, relaxed in r²SCAN+rVV10, with a 5×5×5 mesh of k-points."}, "known_errors": ["This sort missed our check against the temperatures at which chlorosilanes and TiCl₄ begin to etch fluoride powders, which tests only an order. Over 17 cases, the energy of an atom's whole removal from one flat face in r²SCAN+rVV10 put 28 of 38 like pairs (74%) in the measured order, where the mark was 75% and chance gives 50%. Those cases rest on seven slabs, and no other ligand or sort of surface was tested.", "A search with twice the effort and another seed led DFT to a form of one of the changed surfaces over 0.1 eV lower in 11 of 46 repeated cases (by up to 1.33 eV). Those repeats were made without any deeper search. On halides, slabs with 1.5 to 2.1 times the atoms changed 12 cases' energies by 0.076 eV on average (2.1% of their mean size), and by at most 0.22. VASP, on the same structures and where it found the same total moments, changed 26 cases' energies by 0.035 eV on average (1.3% of their mean size), and by at most 0.18. A finer k-mesh changed 24 cases' energies by 0.007 eV on average (0.2% of their mean size), and by at most 0.08.", "With two or more ligands on the atom, one search alone can miss a far lower form. ", "Molecules and crystals passed our check of the changes between like cases, against measured or tabulated enthalpies, which include the vibrations that these energies lack. r²SCAN+rVV10's mean errors, with their shares of the enthalpies' mean size, were 0.17 eV (5%) for 19 sublimations of halides, 0.10 eV (9%) for 13 gaseous dimers and adducts, 0.31 eV (33%) for 9 gas reactions that each exchange two to four F for Cl (half of it from InF₃ alone) and 0.33 eV (35%) for 4 reactions that form gaseous acetylacetonates. In the first two groups its values mostly lie above the enthalpies. On r²SCAN+rVV10's structures the four shares were 4, 8, 50 and 52% in HSE06-D3(BJ); 11, 10, 39 and 46% in rev-vdW-DF2; 43, 42, 41 and 53% in RPBE; 4, 5, 35 and 24% in ωB97M-V.", "Energies are electronic ones, extrapolated to no smearing, with no zero-point, thermal or entropy terms and no spin–orbit coupling. They hold for this slab and coverage, and the slab's size wasn't varied for this case.", "These are differences between minima. No barrier was calculated, nor any decomposition of the ligands, and each gas is the one written molecule, though some would condense or form larger ones."], "values": [{"quantity": "energy to take up the last ligand from its acid", "definition": "[the surface with 1 OiPr on its Ga atom and 1 F fewer] + iPrOH → [the surface with 2 OiPr on its Ga atom and 2 F fewer] + HF", "eV": {"r²SCAN+rVV10": 0.53, "HSE06-D3(BJ)": 0.59, "rev-vdW-DF2": 0.47, "RPBE": 1.21, "ωB97M-V": 0.45}, "agreement": "The 4 methods with dispersion agree on the sign, and span 0.14 eV, or 26% of r²SCAN+rVV10's value. RPBE, without dispersion, has the same sign as r²SCAN+rVV10."}, {"quantity": "energy for the atom to leave with its ligands", "definition": "[the surface with 2 OiPr on its Ga atom and 2 F fewer] → [the surface without its Ga atom and 3 F] + GaF(OiPr)₂", "eV": {"r²SCAN+rVV10": 5.12, "HSE06-D3(BJ)": 4.47, "rev-vdW-DF2": 4.06, "RPBE": 1.35, "ωB97M-V": 5.04}, "agreement": "The 4 methods with dispersion agree on the sign, and span 1.06 eV, or 21% of r²SCAN+rVV10's value. RPBE, without dispersion, has the same sign as r²SCAN+rVV10."}, {"quantity": "energy for the atom to leave as its plain halide", "definition": "[the starting surface] → [the surface without its Ga atom and 3 F] + GaF₃", "eV": {"r²SCAN+rVV10": 4.76, "HSE06-D3(BJ)": 4.23, "rev-vdW-DF2": 3.73, "RPBE": 2.28, "ωB97M-V": 4.55}, "agreement": "The 4 methods with dispersion agree on the sign, and span 1.03 eV, or 22% of r²SCAN+rVV10's value. RPBE, without dispersion, has the same sign as r²SCAN+rVV10."}, {"quantity": "energy of the whole removal from this site", "definition": "[the starting surface] + 2 iPrOH → [the surface without its Ga atom and 3 F] + GaF(OiPr)₂ + 2 HF", "eV": {"r²SCAN+rVV10": 5.12, "HSE06-D3(BJ)": 4.59, "rev-vdW-DF2": 4.06, "RPBE": 2.88, "ωB97M-V": 4.91}, "agreement": "The 4 methods with dispersion agree on the sign, and span 1.06 eV, or 21% of r²SCAN+rVV10's value. RPBE, without dispersion, has the same sign as r²SCAN+rVV10."}, {"quantity": "energy of the vacancy's healing", "definition": "[the surface without its Ga atom and 3 F] → [the surface without its Ga atom and 3 F, with its other metal atoms free to change sites]", "eV": {"r²SCAN+rVV10": -1.06, "HSE06-D3(BJ)": -1.05, "rev-vdW-DF2": -1.06, "RPBE": -1.36, "ωB97M-V": -1.1}, "agreement": "The 4 methods with dispersion agree on the sign, and span 0.05 eV, or 5% of r²SCAN+rVV10's value. RPBE, without dispersion, has the same sign as r²SCAN+rVV10."}, {"quantity": "energy of the whole removal from the bulk crystal", "definition": "[one Ga atom's share of the bulk crystal] + 2 iPrOH → GaF(OiPr)₂ + 2 HF", "eV": {"r²SCAN+rVV10": 3.29, "HSE06-D3(BJ)": 2.89, "rev-vdW-DF2": 2.54, "RPBE": 1.73, "ωB97M-V": 3.12}, "agreement": "The 4 methods with dispersion agree on the sign, and span 0.75 eV, or 23% of r²SCAN+rVV10's value. RPBE, without dispersion, has the same sign as r²SCAN+rVV10."}], "notes": ["In the search for the surface with 2 OiPr on its Ga atom and 2 F fewer, the learned potential met a form 0.92 eV below the given one, in which a ligand broke up or bonded to another atom than a metal's, and which DFT didn't calculate. That form was passed over, so the state may be metastable.", "The energies of leaving and removal are to the vacancy at the atom's own site. Adding the energy of healing gives them once its neighbours have moved."], "states": {"about": "All of these are r²SCAN+rVV10's, unless a key names another method. An atom's number is its place in the cell, and a bonded neighbour is any atom within about 1.3 times the sum of the covalent radii. A slab's gap and edges are those of the whole thin slab at its k-points, surface states and underside included, so they aren't the material's own. Where a molecule has no bound empty level, its LUMO is a state of its box. The dipole is the whole cell's, and is positive where its positive end is on top. Numbers differ from state to state. Positions are those of the reacting atom, its ligands and their bonded neighbours, or of the atoms around a vacancy, with the vacuum along +z.", "each": [{"state": "the starting surface", "formula": "Ga₄₈F₁₄₄", "bonded_neighbours_Å": {"Ga44": "F173 1.83, F96 1.84, F172 1.84, F171 1.85, F175 1.85"}, "bonds_that_tie_it_to_the_surface_Å": {"Ga44": [1.83, 1.84, 1.84, 1.85, 1.85]}, "bader_charges_e": {"Ga44": 2.23}, "gap_eV": {"r²SCAN+rVV10": 4.49, "HSE06-D3(BJ)": 6.03}, "band_edges_from_the_vacuum_eV": {"r²SCAN+rVV10": {"highest_filled": -10.25, "lowest_empty": -5.76}, "HSE06-D3(BJ)": {"highest_filled": -11.43, "lowest_empty": -5.4}}, "dipole_e_Å": 0.0, "positions_Å": "Ga44 1.17 7.77 14.68; F96 -0.48 7.32 15.37; F171 2.97 8.10 14.45; F172 1.01 9.45 15.44; F173 0.60 8.18 12.99; F175 1.55 5.98 14.48"}, {"state": "the surface with 1 OiPr on its Ga atom and 1 F fewer", "formula": "Ga₄₈C₃H₇OF₁₄₃", "other_starts_relaxed_by_dft_lie_higher_by_eV": [0.22, 0.25, 0.29, 0.38], "bonded_neighbours_Å": {"Ga44": "F172 1.85, F174 1.87, F96 1.89, F171 1.89, O192 1.86"}, "bonds_that_tie_it_to_the_surface_Å": {"Ga44": [1.85, 1.87, 1.89, 1.89]}, "ligands'_bonds_to_metal_atoms_Å": ["OiPr: O192–Ga44 1.86, O192–Ga48 1.93"], "rise_from_its_starting_place_Å": 0.1, "bader_charges_e": {"Ga44": 2.17, "O192": -1.18, "sum over the ligands": -0.52}, "gap_eV": {"r²SCAN+rVV10": 3.7, "HSE06-D3(BJ)": 4.92}, "dipole_e_Å": 0.64}, {"state": "the surface with 2 OiPr on its Ga atom and 2 F fewer", "formula": "Ga₄₈C₆H₁₄O₂F₁₄₂", "other_starts_relaxed_by_dft_lie_higher_by_eV": [0.08, 0.13, 0.17, 0.63], "bonded_neighbours_Å": {"Ga44": "F96 1.89, F171 1.89, F174 1.94, F172 1.96, O202 1.96, O191 2.09"}, "bonds_that_tie_it_to_the_surface_Å": {"Ga44": [1.89, 1.89, 1.94, 1.96]}, "ligands'_bonds_to_metal_atoms_Å": ["OiPr: O191–Ga44 2.09, O191–Ga45 1.92", "OiPr: O202–Ga44 1.96, O202–Ga48 1.96"], "rise_from_its_starting_place_Å": 0.23, "bader_charges_e": {"Ga44": 2.16, "O191": -1.19, "O202": -1.18, "sum over the ligands": -1.13}, "gap_eV": {"r²SCAN+rVV10": 3.43, "HSE06-D3(BJ)": 4.68}, "band_edges_from_the_vacuum_eV": {"r²SCAN+rVV10": {"highest_filled": -8.1, "lowest_empty": -4.66}, "HSE06-D3(BJ)": {"highest_filled": -8.98, "lowest_empty": -4.3}}, "dipole_e_Å": 1.28, "positions_Å": "Ga44 1.18 7.53 14.91; Ga45 1.12 4.41 14.95; Ga48 1.48 11.11 15.17; F96 -0.66 7.24 15.23; F171 2.98 7.99 14.55; F172 0.68 8.15 13.12; F174 1.54 5.93 13.88; O191 1.30 5.87 16.18; C192 1.11 5.72 17.62; C193 -0.30 5.25 17.91; C194 2.17 4.78 18.16; H195 1.27 6.71 18.04; H196 -0.46 5.18 18.99; H197 -0.46 4.25 17.49; H198 -1.04 5.93 17.49; H199 2.05 3.77 17.76; H200 2.09 4.71 19.24; H201 3.17 5.14 17.91; O202 0.97 9.31 15.73; C203 0.48 9.21 17.13; C204 -0.66 10.18 17.42; C205 1.65 9.35 18.09; H206 0.06 8.20 17.20; H207 -1.52 9.97 16.78; H208 -0.34 11.22 17.37; H209 -1.01 9.99 18.43; H210 2.02 10.38 18.10; H211 2.47 8.69 17.81; H212 1.32 9.10 19.10"}, {"state": "iPrOH", "formula": "C₃H₈O", "bonded_neighbours_Å": {"H1": "O2 0.96"}, "bader_charges_e": {"H1": 0.55, "O2": -1.11}}, {"state": "HF", "formula": "HF", "bonded_neighbours_Å": {"H1": "F2 0.92"}, "bader_charges_e": {"H1": 0.72, "F2": -0.72}}, {"state": "the surface without its Ga atom and 3 F", "formula": "Ga₄₇F₁₄₁", "other_starts_relaxed_by_dft_lie_higher_by_eV": [0.08, 0.1, 0.12, 0.19], "bonded_neighbours_Å": {"F170": "Ga40 1.77", "F172": "Ga44 1.72", "F95": "Ga15 1.73", "Ga47": "F180 1.72, F158 1.84, F173 1.89, F166 1.92, F76 1.93", "Ga44": "F172 1.72, F168 1.85, F169 1.89, F98 1.91, F171 1.92", "Ga45": "F179 1.72, F140 1.83, F127 1.86, F148 1.94, F167 1.97", "Ga31": "F174 1.86, F138 1.87, F141 1.90, F139 1.91, F137 1.92, F140 1.94"}, "gap_eV": {"r²SCAN+rVV10": 4.33, "HSE06-D3(BJ)": 5.87}, "dipole_e_Å": 0.64, "positions_Å": "Ga31 8.52 7.81 14.83; Ga44 1.09 4.17 14.93; Ga45 5.00 7.67 15.12; Ga47 1.45 11.27 14.92; F95 12.64 7.85 16.36; F170 0.66 8.26 12.97; F172 1.39 5.84 15.25"}, {"state": "GaF(OiPr)₂", "formula": "GaC₆H₁₄O₂F", "other_starts_relaxed_by_dft_lie_higher_by_eV": [0.0], "bonded_neighbours_Å": {"Ga1": "F2 1.74, O3 1.76, O14 1.76"}, "bader_charges_e": {"Ga1": 1.9, "F2": -0.73, "O3": -1.16, "O14": -1.17}, "homo_lumo_gap_eV": {"r²SCAN+rVV10": 5.17, "HSE06-D3(BJ)": 6.26}, "positions_Å": "Ga1 9.72 9.28 8.49; F2 10.36 9.17 6.87; O3 10.24 8.03 9.60; C4 9.70 8.00 10.94; C5 10.49 6.95 11.70; C6 8.22 7.69 10.91; H7 9.86 8.98 11.41; H8 10.35 5.97 11.23; H9 11.56 7.19 11.68; H10 10.16 6.90 12.74; H11 8.05 6.73 10.42; H12 7.81 7.64 11.92; H13 7.67 8.47 10.37; O14 8.66 10.60 8.96; C15 8.29 11.64 8.05; C16 7.51 11.08 6.88; C17 9.51 12.43 7.60; H18 7.64 12.30 8.63; H19 8.14 10.43 6.27; H20 6.65 10.50 7.23; H21 7.14 11.88 6.23; H22 10.17 11.79 7.01; H23 9.22 13.28 6.99; H24 10.06 12.80 8.47"}, {"state": "GaF₃", "formula": "GaF₃", "bonded_neighbours_Å": {"Ga1": "F4 1.72, F2 1.72, F3 1.72"}, "bader_charges_e": {"Ga1": 2.07, "F4": -0.69}}, {"state": "the surface without its Ga atom and 3 F, with its other metal atoms free to change sites", "formula": "Ga₄₇F₁₄₁", "other_starts_relaxed_by_dft_lie_higher_by_eV": [0.74, 0.94, 0.95, 1.15, 1.26], "bonded_neighbours_Å": {"F172": "Ga45 1.95, Ga44 1.96", "Ga45": "F95 1.85, F170 1.86, F169 1.90, F172 1.95, F97 1.98, F96 1.99", "F169": "Ga45 1.90, Ga47 1.97", "F170": "Ga45 1.86, Ga40 1.89", "F95": "Ga45 1.85, Ga15 1.92", "Ga15": "F174 1.71, F179 1.89, F99 1.90, F177 1.91, F95 1.92", "Ga31": "F139 1.72, F138 1.84, F137 1.90, F166 1.91, F127 2.01", "Ga16": "F102 1.85, F101 1.87, F100 1.89, F177 1.90, F99 1.91, F98 1.93"}, "gap_eV": {"r²SCAN+rVV10": 4.44, "HSE06-D3(BJ)": 5.98}, "dipole_e_Å": 0.3}]}, "run_times": ["r²SCAN+rVV10 relaxation in our DFT code, with the learned potential PET-MAD choosing the steps, 22 runs (188 to 212 atoms): 59 to 755 s each on 16 vCPUs (AMD EPYC, AMD EPYC 9755, Intel Xeon, Intel Xeon Platinum 8488C).", "r²SCAN+rVV10 single point in our DFT code, with a search for lower electronic states, 22 runs (188 to 212 atoms): 98 to 457 s each on 16 vCPUs (AMD EPYC, AMD EPYC 9755, Intel Xeon, Intel Xeon 6975P-C).", "search for low forms with the learned potential PET-MAD and D3(BJ), 7 runs (188 to 212 atoms): 2,524 to 4,975 s each on 16 vCPUs (AMD EPYC, Intel Xeon).", "search for low forms with the learned potential PET-MAD and D3(BJ) (192 atoms): 2,441 s on 32 vCPUs (Intel Xeon).", "rev-vdW-DF2 single point in our DFT code, with a search for lower electronic states, 5 runs (188 to 212 atoms): 71 to 297 s each on 16 vCPUs (AMD EPYC, AMD EPYC 9755).", "RPBE single point in our DFT code, with a search for lower electronic states, 5 runs (188 to 212 atoms): 50 to 213 s each on 16 vCPUs (AMD EPYC, AMD EPYC 9755).", "HSE06-D3(BJ) single point in our DFT code, with a search for lower electronic states, 2 runs (188 to 192 atoms): 20 to 21 s each on one H200.", "ωB97M-V single point in our DFT code, with a search for lower electronic states (192 atoms): 58 s on one H200.", "HSE06-D3(BJ) single point in our DFT code, with a search for lower electronic states, 3 runs (188 to 212 atoms): 21 to 29 s each on one H100.", "ωB97M-V single point in our DFT code, with a search for lower electronic states, 4 runs (188 to 212 atoms): 59 to 77 s each on one H100.", "search for a molecule's low forms with the learned potential OrbMol-v2, 4 runs (2 to 24 atoms): 16 to 112 s each on 8 vCPUs (AMD EPYC).", "r²SCAN+rVV10 relaxation of a molecule in our DFT code, with the learned potential OrbMol-v2 choosing the steps, 5 runs (2 to 24 atoms): 12 to 87 s each on 16 vCPUs (AMD EPYC, Intel Xeon).", "r²SCAN+rVV10 single point of a molecule in our DFT code, with a search for lower electronic states, 3 runs (2 to 12 atoms): 29 to 40 s each on 8 vCPUs (AMD EPYC).", "rev-vdW-DF2 single point of a molecule in our DFT code, with a search for lower electronic states, 3 runs (2 to 12 atoms): 18 to 24 s each on 8 vCPUs (AMD EPYC).", "RPBE single point of a molecule in our DFT code, with a search for lower electronic states, 3 runs (2 to 12 atoms): 9 to 14 s each on 8 vCPUs (AMD EPYC).", "HSE06-D3(BJ) single point of a molecule in our DFT code, with a search for lower electronic states, 3 runs (2 to 12 atoms): 19 to 32 s each on 8 vCPUs (AMD EPYC).", "a run of our DFT code that needed more memory (12 atoms): 41 s on 8 vCPUs (AMD EPYC).", "ωB97M-V single point of a molecule in our DFT code, with a search for lower electronic states (12 atoms): 16 s on one H200.", "ωB97M-V single point of a molecule in our DFT code, with a search for lower electronic states, 2 runs (2 to 4 atoms): 61 to 66 s each on 8 vCPUs (AMD EPYC).", "r²SCAN+rVV10 single point of a molecule in our DFT code, with a search for lower electronic states, 2 runs (24 atoms): 68 to 71 s each on 16 vCPUs (AMD EPYC, Intel Xeon).", "rev-vdW-DF2 single point of a molecule in our DFT code, with a search for lower electronic states (24 atoms): 65 s on 16 vCPUs (AMD EPYC).", "RPBE single point of a molecule in our DFT code, with a search for lower electronic states (24 atoms): 125 s on 16 vCPUs (Intel Xeon).", "HSE06-D3(BJ) single point of a molecule in our DFT code, with a search for lower electronic states (24 atoms): 13 s on one H100.", "ωB97M-V single point of a molecule in our DFT code, with a search for lower electronic states (24 atoms): 22 s on one H100.", "r²SCAN+rVV10 single point of the bulk crystal in our DFT code, with a search for lower electronic states (8 atoms): 5 s on 16 vCPUs (AMD EPYC).", "rev-vdW-DF2 single point of the bulk crystal in our DFT code, with a search for lower electronic states (8 atoms): 5 s on 16 vCPUs (AMD EPYC).", "RPBE single point of the bulk crystal in our DFT code, with a search for lower electronic states (8 atoms): 4 s on 16 vCPUs (AMD EPYC).", "HSE06-D3(BJ) single point of the bulk crystal in our DFT code, with a search for lower electronic states (8 atoms): 56 s on 16 vCPUs (AMD EPYC).", "ωB97M-V single point of the bulk crystal in our DFT code, with a search for lower electronic states (8 atoms): 18 s on one H200."]}